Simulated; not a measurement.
{"title": "I moving from its neighbour to (*GeI)(*Si)₂SiI, on bare Si₀.₅Ge₀.₅(100), with buckled dimers (p(2×2)) (after 1 I₂)", "sort": "transfer of an end group", "process": "chemical etching, by neutral molecules or atoms in a vacuum, with no ions, light or solvent", "equation": "(*GeI)(*Si)₂SiI → (*Si)₂SiI₂ + *Ge", "notation": "A star marks an atom that is bound to the rest of the solid, a dot a dangling bond, and (g) one molecule or atom in the gas.", "surface": "bare Si₀.₅Ge₀.₅(100), with buckled dimers (p(2×2)). The surface had already been through *Si + *Ge + I₂(g) → *Si–I + *Ge–I. Each earlier step gave the lowest such product that a search found, whatever its barrier.", "series": [{"series": "A surface atom takes a neighbour's end group (the earlier steps: 1 × I₂; the group that moves: I)", "what_changes": "the surface and its site", "here": "bare Si₀.₅Ge₀.₅(100), with buckled dimers (p(2×2)); Si"}, {"series": "A surface atom takes a neighbour's end group (the surface: bare Si₀.₅Ge₀.₅(100), with buckled dimers (p(2×2)); the earlier steps: 1 × X₂; the group that moves: X; the atom: Si)", "what_changes": "the halogen X", "here": "I"}], "method": {"slab": "The slab was cut from the bulk crystal, with 7 atomic layers and an H-capped back. The lowest 2 layers and their H are held. For this record DFT relaxed all but the 32 held atoms of the slab's 74 (Ge₂₈Si₂₈H₁₆I₂), in a periodic cell of 11.07 by 11.07 Å at 90° (1.22 nm²) that is 25 Å high. The cell's sides and the held atoms' places were set beforehand, with our DFT code, another plane-wave PAW code.", "dft": "Plane-wave PAW DFT in VASP 6.6.1, with a cutoff of 500 eV, a 2×2 mesh of k-points shifted from Γ by 0.5 and 0.5 of a step, Gaussian smearing of 0.01 eV and a dipole correction. The PAW datasets are VASP's Ge_GW, Ge_d, H_GW, I and Si, whose projectors are applied in real space on slabs. Of an element's two, the one with the d shell as valence is for its atoms in the bonds that the search named, those that leave, those bound to N, O or F before the step, and a gas's. Structures were converged on r²SCAN+rVV10's own forces, to 0.03 eV/Å unless a doubt says otherwise, by our optimiser, in which a learned potential only chooses the next point. Each energy is then a single point from a fresh start, with its total moment held at a whole number. Where a closed shell on a slab had orbitals that polarise easily, or a narrow gap, a start with opposed moments was tried too, and a triplet if that won, if the gap was narrow or, in r²SCAN+rVV10, if one atom had filled and empty levels close together. A molecule with a small gap was tried at other total moments. Other methods began from r²SCAN+rVV10's moments, and on a slab kept an open shell's total. The lowest state is given, and that search can miss a lower one. The values in HSE06-D3(BJ), rev-vdW-DF2 and RPBE are such single points on r²SCAN+rVV10's structures, and not those methods' own minima or saddles. RPBE has no dispersion term, so can put a state that dispersion binds, as it does a large adsorbed molecule, far too high. Short launches in RPBE start each run, seed its spins, and print the charges of r²SCAN+rVV10's orbitals, which they then hold still. Their energies and forces, of which VASP can warn, aren't used. HSE06's exact exchange is on VASP's coarser grid (PRECFOCK = Fast), which by an estimate puts about 1% of such cases off by 0.02 to 0.05 eV, or over 10% of a small value.", "search": "Paths were searched with the potential PET-MAD (PET-MAD-S 1.6, learned from r²SCAN without spin), with D3(BJ) added. From 2 choices of reacting atoms it relaxed 95 poses with the bonds half made, tried to climb from 4 of them to saddles, and drove the bonds from 26 other starts, and found 11 paths, repeats included. The choices were of these sorts: from the bonded neighbour; from the neighbour, from which it parts. 3 of the lowest paths were then tried in DFT. The record gives the lowest, preferring those without side reactions. Each saddle has a negative curvature in DFT, and was followed down on both sides. A lower path, or another reaction altogether, may exist. Beside those counts, a second search from 22 new starts, with another learned potential, offered DFT no further path. The lowest product was also sought by a second search, from new starts."}, "known_errors": ["Against seven measured activation energies of eliminations from silanes, halodisilanes and germanes in the gas, r²SCAN+rVV10 with zero-point terms was off by 0.18 eV on average (8%), and missed our mark on the changes between like reactions (0.28 eV off, or about 100% of their mean size). On those molecules ωB97M-V (7%) and CCSD(T) (5%) met our marks. Taking SiF₂, SiCl₂, GeCl₂ or GeBr₂ out of a whole dimer on a perfect (100) terrace needed about twice the energy that their measured desorption temperatures imply (2.1 eV or 93% more, for an assumed prefactor of 10¹⁴ per second), which missed our mark, so a real face probably loses them by another route. These checks, and any counts of repeated searches, are from calculations in our DFT code, another code. The quickest 26 of 28 steps that were searched afresh in both codes had the same sort of outcome, though in one a search found only a part of the path. Their r²SCAN+rVV10 barriers and other energies differed by a mean 0.018 eV (under 2%), and by at most 0.05 eV but for two reaction energies (0.13 and 0.28 eV), whose searches probably found different products. The other 2 weren't compared.", "In a random 44 steps with a whole barrier, a harder search from another seed moved that by a mean 0.04 eV (3%), and lowered no highest saddle by over 0.05 eV, but in two it found only a barrier 0.3 or 0.5 eV (5 or 48%) higher. Of eight with a partial or stray path, it lowered one by 1.05 eV (75% of those barriers' mean). Of 11 with no barrier, it gave a saddle in one. ", "Energies are electronic ones, extrapolated to no smearing, with no zero-point, thermal or entropy terms and no spin–orbit coupling. They hold for this slab and coverage, and the slab's size wasn't varied for this case.", "A surface that earlier steps prepared may not be in its lowest form. "], "doubts": ["The alloy is one random arrangement, with each layer half Ge and every dimer Si–Ge, whereas Ge gathers at a real face.", "Some of these results are doubtful; see the notes after them."], "reacting_bonds": {"mechanism_searched": "The reacting Si atom takes I from the Ge atom to which it's bonded. The bond between the two is free to part or stay.", "site_and_mechanism": "from the bonded neighbour", "bonds_to_form": ["Si55–I74"], "bonds_to_break": ["Ge54–I74"], "bonds_free_to_break_or_stay": ["Si55–Ge54"]}, "outcome": "The path reached no stable product. The atoms had to be dragged into the product's bonding, and fell out of it when they were let go. Any saddle among the states only leads to an intermediate on the way. But a separate search did find a product that holds, to which no path is given.", "values": [{"quantity": "barrier", "definition": "The path reached no stable product, so the barrier is unknown.", "eV": null}, {"quantity": "reaction energy to the lowest product found", "definition": "The same equation's energy, to the lowest product of a separate search over sites and conformers, which a learned potential proposed and DFT relaxed. No path to that product was calculated. Its route or site: from the neighbour, from which it parts. In it Ge54 is bonded to Si43, Ge46, Si27, Si35, Ge38 and Ge26; Si55 is bonded to Si47, Si48, I73 and I74; I74 is bonded to Si55. The lowest product also has Ge26–Ge54, Si27–Ge54 and Ge38–Ge54 formed, and Ge54–Si55 parted, which its energy includes.", "eV": {"r²SCAN+rVV10": 2.83, "HSE06-D3(BJ)": 2.82, "rev-vdW-DF2": 2.43, "RPBE": 2.82}, "agreement": "The slab's 3 methods with dispersion agree on the sign, and span 0.40 eV, or 14% of r²SCAN+rVV10's value. RPBE, without dispersion, has the same sign as r²SCAN+rVV10."}], "notes": ["No rate is given, since the barrier or the vibrations that were calculated don't support one."], "states": {"about": "All of these are r²SCAN+rVV10's, unless a key names another method. An atom's number is its place in the cell, and a bonded neighbour is any atom within about 1.3 times the sum of the covalent radii, which at a saddle can be a mere contact. Energies count from the surface before the step, with any arriving gas far away. An imaginary wavenumber is from DFT's curvature along a direction that the optimiser's model gave, so its size is roughly a lower limit. An atom's moment is that within its Voronoi cell. A slab's gap and edges are those of the whole thin slab at its k-points, surface states and underside included, so they aren't the material's own. Those points omit Γ, so they can overstate even the slab's gap, and serve only to compare states. The dipole is the whole cell's, and is positive where its positive end is on top. Bader's charges are left out where their basins were doubtful, and on a slab with covalent bonds between like atoms, where their signs can mislead. Hirshfeld's are on another scale, and are usually several times smaller. ", "in_order": [{"state": "the surface before the step", "is": "a minimum", "energy_eV": 0.0, "lengths_Å": {"Si55–I74": 4.25, "Ge54–I74": 2.55, "Si55–Ge54": 2.48}, "bonded_neighbours_Å": {"Ge54": "Si43 2.41, Si55 2.48, Ge46 2.45, I74 2.55", "Si55": "Si47 2.36, Si48 2.37, I73 2.47, Ge54 2.48", "I74": "Ge54 2.55"}, "hirshfeld_charges_e": {"Ge54": 0.06, "Si55": 0.05, "I74": -0.1}, "gap_eV": {"r²SCAN+rVV10": 0.68, "HSE06-D3(BJ)": 1.06}, "band_edges_from_the_vacuum_eV": {"r²SCAN+rVV10": {"highest_filled": -5.53, "lowest_empty": -4.85}, "HSE06-D3(BJ)": {"highest_filled": -5.72, "lowest_empty": -4.66}}, "dipole_e_Å": -0.36}, {"state": "the path's start", "is": "a minimum", "energy_eV": 0.0, "lengths_Å": {"Si55–I74": 4.23, "Ge54–I74": 2.55, "Si55–Ge54": 2.48}}, {"state": "the saddle", "is": "a saddle", "energy_eV": 0.66, "lengths_Å": {"Si55–I74": 4.17, "Ge54–I74": 2.7, "Si55–Ge54": 2.48}, "angles_deg": {"Ge54–I74–Si55": 35, "Ge54–Si55–I74": 38}, "bonded_neighbours_Å": {"Ge54": "Si43 2.38, Si55 2.48, Ge46 2.48, I74 2.70", "Si55": "Si47 2.35, Si48 2.36, I73 2.48, Ge54 2.48", "I74": "Ge54 2.70"}, "hirshfeld_charges_e": {"Ge54": 0.06, "Si55": 0.04, "I74": -0.02}, "moments_muB": {"cell": 0.0, "Si53": 0.6, "Ge52": -0.41}, "gap_eV": {"r²SCAN+rVV10": 0.35, "HSE06-D3(BJ)": 0.59}, "dipole_e_Å": -0.27}, {"state": "intermediate 1", "is": "a minimum", "energy_eV": 0.1, "lengths_Å": {"Si55–I74": 5.77, "Ge54–I74": 4.39, "Si55–Ge54": 2.48}, "other_bonds_since_the_reactants": "Si51–I74 formed"}, {"state": "the path's end", "is": "no minimum, but the point to which the atoms were dragged", "energy_eV": 1.63, "lengths_Å": {"Si55–I74": 3.13, "Ge54–I74": 3.79, "Si55–Ge54": 2.53}, "other_bonds_since_the_reactants": "Si51–I74 and Ge56–I74 formed"}]}, "structures": {"about": "Positions in Å of the reacting groups and the atoms that hold them, with the vacuum along +z. The minima and saddles are r²SCAN+rVV10's. The slab is periodic in its plane, so two bonded atoms may be printed a cell apart.", "the path's start": "Si43 4.10 9.79 13.79; Ge46 1.33 6.99 13.93; Si47 -1.37 9.52 13.96; Si48 1.50 12.41 13.85; Ge54 2.23 8.97 15.08; Si55 0.41 10.65 15.00; I73 -0.21 11.35 17.28; I74 3.02 8.36 17.43", "the saddle": "Si43 4.05 9.78 13.61; Ge46 1.28 6.91 14.04; Si47 -1.36 9.49 13.99; Si48 1.52 12.40 13.84; Ge54 2.27 8.98 14.98; Si55 0.44 10.64 14.98; I73 -0.13 11.34 17.28; I74 3.82 9.50 17.13"}, "notes_on_the_results": {"doubts": ["A lower electronic state turned up at the path's start, and was relaxed there. The path itself was followed in a higher one.", "The single point of the saddle has a force of 0.15 eV/Å, where the run that made its structure had 0.02."]}, "run_times": ["search for the lowest product with the learned potential PET-MAD and D3(BJ), 2 runs (74 atoms): 138 to 165 s each on 16 vCPUs (AMD EPYC).", "r²SCAN+rVV10 relaxation in VASP, with the learned potential PET-MAD choosing the steps (72 atoms): 555 s on 16 vCPUs (AMD EPYC).", "r²SCAN+rVV10 single point in VASP, after a rough start in RPBE, 15 runs (72 to 74 atoms): 924 to 3,000 s each on 32 vCPUs (AMD EPYC, Intel Xeon).", "r²SCAN+rVV10 relaxation of a molecule in VASP, with the learned potential PET-MAD choosing the steps (2 atoms): 155 s on 8 vCPUs (AMD EPYC).", "r²SCAN+rVV10 single point of a molecule in VASP, after a rough start in RPBE (2 atoms): 278 s on 8 vCPUs (AMD EPYC).", "r²SCAN+rVV10 relaxation in VASP, with the learned potential PET-MAD choosing the steps, 7 runs (74 atoms): 384 to 2,845 s each on 32 vCPUs (AMD EPYC, Intel Xeon).", "relaxations with the learned potential PET-MAD and D3(BJ) (74 atoms): 90 s on 8 vCPUs (AMD EPYC).", "search for the step's paths with the learned potential PET-MAD and D3(BJ) (74 atoms): 3,633 s on 16 vCPUs (AMD EPYC).", "starts for a second search with the learned potential PET-MAD and D3(BJ) (74 atoms): 173 s on 8 vCPUs (AMD EPYC).", "searches for saddles and their ends with a learned potential, and not DFT (74 atoms): 28 s on one shared H100.", "r²SCAN+rVV10 search for saddles and their ends in VASP, with the learned potential PET-MAD choosing the steps, 2 runs (74 atoms): 17,366 to 22,774 s each on 32 vCPUs (Intel Xeon).", "first guesses at the step's saddles with the learned potential PET-MAD and D3(BJ) (74 atoms): 153 s on 16 vCPUs (Intel Xeon).", "relaxations with a learned potential, and not DFT (74 atoms): 6 s on one shared H100.", "checks of the proposed structures with the learned potential PET-MAD and D3(BJ) (74 atoms): 25 s on 8 vCPUs (Intel Xeon).", "rev-vdW-DF2 single point in VASP, after a rough start in RPBE, 2 runs (74 atoms): 743 to 820 s each on 16 vCPUs (Intel Xeon).", "RPBE single point in VASP, after a rough start in RPBE, 2 runs (74 atoms): 333 to 353 s each on 16 vCPUs (AMD EPYC).", "HSE06-D3(BJ) single point in VASP, after a rough start in RPBE, 3 runs (74 atoms): 876 to 2,000 s each on 32 vCPUs (AMD EPYC, Intel Xeon).", "rev-vdW-DF2 single point in VASP, after a rough start in RPBE (74 atoms): 228 s on 32 vCPUs (AMD EPYC).", "RPBE single point in VASP, after a rough start in RPBE (74 atoms): 306 s on 32 vCPUs (Intel Xeon).", "r²SCAN+rVV10 force constants by finite differences in VASP, 2 runs (74 atoms): 6,578 to 7,112 s each on 32 vCPUs (AMD EPYC)."]}